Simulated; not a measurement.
{"formula": "AlCr2S4", "space_group": "Fd-3m", "property": "electric field gradients and quadrupole couplings", "method": {"name": "r²SCAN", "program": "dft", "known_error": "In our tests on 74 crystals, none a known magnet or with a U, 83 quadrupole couplings lay typically 10% from the measured ones, but small ones can be far off, and in four salts with nearly degenerate d orbitals Fe's Mössbauer splittings were mostly 1.6 to 3 times too large."}, "notes": ["The gradients are for atoms at rest. Vzz is the tensor's principal value of largest size. A coupling is the size of eQVzz/h, for the isotope's tabulated quadrupole moment Q (Stone, IAEA, INDC(NDS)-0833, 2021).", "The gradients are those of the magnetic state, whose order, uneven filling of the orbitals or slight distortion can give a site a gradient or an asymmetry that the structure's symmetry forbids. Where it makes a site's atoms differ, the largest is given. An NQR line leaves out the hyperfine field of that order, which would split it.", "The remaining notes are on the crystal's structure and ground state.", "Without a U, r²SCAN can turn an insulating sulfide or selenide with moments into a metal, as r²SCAN did GaV₄S₈ in our tests, though most such metals had no gap in HSE06 either.", "r²SCAN can give a metal moments that are too large, or that the real one lacks, and can choose the wrong order."], "caution": "Some of these results are doubtful; see the notes after them.", "structure": {"origin_choice": 2, "cell": {"a": 10.044}, "sites": [["Al", "8a", 0.125, 0.125, 0.125], ["Cr", "16d", 0.5, 0.5, 0.5], ["S", "32e", 0.2563, 0.2563, 0.2563]], "relaxed_in": "r²SCAN", "starting_structure": "a calculated one from the Alexandria database"}, "values": {"sites": {"Al": {"Vzz_1e21_V_per_m2": 0.0}, "Cr": {"Vzz_1e21_V_per_m2": -0.24, "asymmetry": 0.0, "isotope": "53Cr", "quadrupole_coupling_size_MHz": 0.867, "highest_NQR_line_MHz": 0.434}, "S": {"Vzz_1e21_V_per_m2": 5.44, "asymmetry": 0.0, "Vzz_axis": "along ⟨111⟩ (towards a neighbouring Al)", "isotope": "33S", "quadrupole_coupling_size_MHz": 9.13, "highest_NQR_line_MHz": 4.56}}}, "ground_state": {"method": "r²SCAN", "program": "dft", "energy_above_hull_meV_per_atom": 28, "magnetic_order": "ferromagnetic", "kind_of_order_is_decided_in_this_method": false}, "notes_on_the_results": {"notes": ["Among the atoms of S, Vzz lies along 4 different directions.", "By Löwdin's projections, S's p orbital along the axis of Vzz holds 1.49 electrons, and the two across it 1.64 each on average. These counts move charge from anions to cations, so they compare only between sites with like neighbours, and to about 0.03 electron. In our tests an imbalance of under 0.2 electron followed the gradient poorly.", "At Cr, a coarser mesh of k-points may change the gradient by up to a quarter, or by 0.04 × 10²¹ V/m² where it is small.", "The remaining notes are on the crystal's structure and ground state.", "The magnetic order is undecided, since the lowest states are too close to rank with confidence."]}, "run_times": {"this_property": ["r²SCAN single point with electric field gradients (14 atoms, 9×9×9 k-mesh, spin-polarised): 12 s on 16 vCPUs (AMD EPYC).", "r²SCAN single point with electric field gradients (14 atoms, 7×7×7 k-mesh, spin-polarised): 26 s on 4 vCPUs (AMD EPYC).", "r²SCAN single point (14 atoms, 7×7×7 k-mesh, spin-polarised): 27 s on 4 vCPUs (AMD EPYC).", "Together these used 6.7 vCPU-minutes."]}}